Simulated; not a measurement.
{"film": "Rh", "face": "Rh(111)", "precursor": "RhF6", "co_reactants": ["H2"], "about": "A calculated cycle of thermal atomic layer deposition (ALD), in growth on one face of the film itself, so it says nothing of nucleation on another material. Its values are calculated, and use a measurement only where they say so. The precursor and the process may never have been tried, and volatility wasn't calculated. * marks an adsorbed species, (g) a gas and (s) a solid. Formulas show which atoms are joined, and no multiple bonds.", "caveat": "In rev-vdW-DF2's tests of this slab with Cl, CO and an adatom, a finer k-mesh than the energies' moved an energy of adsorption by up to 0.01 eV (0.6%), a wider cell (where the site was the same) by 0.04 eV (2.1%), and more held layers by 0.06 eV (3.0%), where the percentages are of those energies' mean size. The clean slab has no moment in rev-vdW-DF2, but r²SCAN+rVV10 has a magnetic state that is 3 meV an atom lower, which isn't used.", "series": ["Thermal ALD on Rh(111) with H2, in which the metal's precursor changes", "Thermal ALD on Rh(111) from RhF6, in which the co-reactant changes", "Thermal ALD from RhF6 and H2, in which the film or its face changes"], "conditions": "RhF6 at 10 Pa for 2 s, then H2 at 100 Pa for 10 s, each followed by 5 s in vacuum.", "method": {"slab": "The slab was cut from the crystal at rev-vdW-DF2's lattice (a = 3.811 Å), and is 6.6 Å thick, with its lowest 50% of atoms held.", "dft": "Plane-wave PAW DFT in our DFT code. Each adsorbed fragment and each step was calculated alone on a slab about 11 to 14 Å wide. Learned potentials proposed poses and paths, and rev-vdW-DF2 gave the structures and the adsorbates' harmonic vibrations. r²SCAN+rVV10, optB88-vdW and RPBE are single points on those. optB88-vdW is close kin to rev-vdW-DF2, so their agreement shows little. RPBE has no dispersion, and can leave a molecule unbound on those structures, which acts as a false barrier to its landing, so its kinetics means little for bulky precursors. r²SCAN+rVV10 would make this slab a magnet, so for states with a moment it ran without spin, and rev-vdW-DF2's change with spin was added. ", "network": "The steps were listed by rule: the loss of each ligand, the scissions of small fragments, chosen transfers of H and of ligands, and the ways to volatile products. A step outside that list may be faster. A metal complex or silane that any of our cycles doses is taken only in the pose in which it lands, even where a step makes it on the face. Some have a form that is lower by 0.2 to about 2 eV, so such a step can be far too slow.", "rates": "Harmonic transition-state theory, on the adsorbates' own modes less a saddle's lowest, with those under 50 cm⁻¹ raised to that, and ideal gases with their full entropy. There's no tunnelling, and equivalent paths count once. Diffusion and a molecule's landing in its adsorbed state are assumed to have no barrier. An atom joins or leaves a solid, with no barrier, as a bare adatom. On a flat face a lone one usually lies well above the solid, so the last ligand may leave more easily at a real step or island. A metal atom can also do so with one of the face's O, as at a kink, and in a further run with one halogen. Either can give etching, which may or may not be real. Where DFT's layers of a compound film's own elements, or of Al or Zn, gather into islands, atoms also pass straight between those and the solids, which can speed etching as well as growth, though a step's values are a lone adatom's. Other atoms first have to leave theirs.", "simulation": "Our own mean-field rate equations, with 15 sites a nm² and nothing fitted to measurements, ran from the clean face for up to 100 cycles. Residues can go on building up for thousands, so even a growth that isn't marked as still changing may later fall, or stop. By-products never return, one with a metal, Si or B but no C or H leaves no faster than its vapour pressure in that functional allows (where it isn't also a reactant, and the calculated solids and 100 Pa of O2 can make it up; RPBE's is often many powers of ten above the others', and can give false etching), and the face keeps its structure. In a cycle, residues stay on top and block the face, and a solid that their chemical potentials favour is only noted. The precursor was also run by itself, on the steps that all its cycles on this face share, and once more with its metal's carbides, nitrides, oxides and phosphides free to grow and one atomic layer of the film within reach. Any carbon of its own can also become graphite, with no barrier, in a third such run, and in no other. In those three its own O, and its N except on a nitride, are crowded as its other fragments are. No other solid has a surface of its own, so the model can miss the growth of an oxide that ends a real window. The cycles ended sooner only where they repeated exactly, or were very slow to integrate. Any others are marked as still changing if their deposit varied by over 5% plus 0.005 atoms a nm² in the last 30, unless they swing. A swing's mean can depend on the time steps. Bare foreign adatoms that are under 1e-20 a site name no solid, unless the face also holds islands of them, or bare carbon chains.", "crowding": "A fragment's binding weakens as in DFT's layers of it, or of one with the same two or more atoms other than H, and steeply beyond the densest, which a small cell can make too sharp for a large ligand. Any other, and NH3, is raised by the layer's spreading pressure times its van der Waals footprint, and if it's volatile by at most its binding. Any attraction in DFT's layers is left out, unless single atoms gather into islands. A gas with a calculated vapour pressure counts as volatile above 1e-4 Pa, a sharp switch that can itself start or stop the growth. Only this cycle's own layers lend their curves, so another cycle on this face may crowd the same fragment differently. A molecule that may lie on top of the layer takes almost no room, so one that evaporates slowly can pile up past a layer. A metal complex's saddle is raised as its reactants are, and any other by the mean of its two sides. There are no hydrogen bonds between unlike species, so NH3 and H2O are hindered too much. In 5678 of our rev-vdW-DF2 calculations of a fragment or a saddle in a layer of another, made after this rule was chosen, the mean rise was 0.52 eV, and 0.80 eV by this rule, whose mean error was 0.50 eV (77% of the rises' mean size). 40% of those layers were of O, CO, Cl or F, and 75% on pure metals. A full layer can jam, since a step's products need their whole size in it, which can give a false lack of growth. Growth can be very sensitive to those sizes: making one residue 7% smaller cut one cycle's a hundredfold, and giving fragments that differ only in H their own sizes, in place of one, moved some onsets by over 200 K, in several functionals alike. The model also assumes that H crowds only H, that bare metal atoms crowd only each other, that a co-reactant's own O, N, halogen, Si, B, Al or Zn species crowd only each other (but for O beside a halide or oxide precursor), and that all the rest crowd each other. In DFT's layers those groups do crowd each other. The assumption stands in for a real layer's defects and for reactions on top of it, so the groups' amounts can add up to more than a real face holds. One further run has a single group."}, "checks_against_measurements": ["This model missed our pass mark against published processes (70% of each outcome right, and temperatures within 50 K, better than guessing their median and 75% in order). So did an earlier version, whose cases guided its changes. It ran at its own doses, on flat faces, and is fitted to no case, but wasn't built blind to any. Growth counted, self-limited or not, at any temperature that the paper tried, unless one foreign solid stayed favoured. The figures are rev-vdW-DF2's. Its new cases are too few for a pass. Of 6 processes that grew the metal, it grew it in 3, but all of those are just old cases with one more dose. In 6 that grew an oxide or a nitride, it grew no metal, but nothing else either. For 7 precursors, its temperatures of decomposition were a mean 219 K from the published ones (42% of the absolute temperature; +162 K with its sign), or 120 K (23%; +40 K) if their carbon can become graphite, against 85 K for guessing their median. Many of the published ones are only upper bounds, and one is disputed. On the old cases, which are no test of the changes, it grew the metal in 19 of the 24 that did (RPBE in 4, and rev-vdW-DF2 in 2 if every adsorbate crowds every other), and wrongly in 3 of the 11 that didn't. It was off by 78 K (16%; +58 K) in 18 lowest reported temperatures of growth, against 47 K for guessing, and by 267 K (50%; +255 K) in 8 of decomposition, or 126 K (24%; +37 K) with graphite, against 86 K. Temperatures outside 50 to 650 °C count as those ends, and without graphite 9 of the 15 precursors didn't decompose below 650 °C. Most of the processes that grew the metal burn the ligands of Ru, Rh or Ir, and none confirms the model's growth from a chloride, or of a silicide or an aluminide.", "Against the tabulated enthalpies of 26 whole reactions of 12 precursors (halides, carbonyls and RuO₄), for each molecule of precursor, the mean absolute error was 1.57 eV (47% of the mean size) in rev-vdW-DF2, 1.59 (47%) in r²SCAN+rVV10, 1.94 (57%) in optB88-vdW and 1.76 (52%) in RPBE. Every one was too far uphill in every method, so the methods' spread doesn't show this error. VASP repeated three of them in all but RPBE, and was a further 0.05 to 0.36 eV uphill (2% to 13% of the error). In rev-vdW-DF2, 93 differences between them of over 0.3 eV (5.1 on average) were 15% off, and 95% had the right sign. So rev-vdW-DF2 missed our pass mark (0.5 eV and 15%). For 3 that burn two precursors' ligands, the mean absolute error was 5.53 eV (8.9% of the mean size) in rev-vdW-DF2, 4.46 (7.1%) in r²SCAN+rVV10, 5.67 (9.1%) in optB88-vdW and 4.88 (7.8%) in RPBE. So rev-vdW-DF2 missed our pass mark (the same).", "Against 15 barriers of small molecules on Ru, Rh, Ir and NiAl, derived from measurements (three are those of functionals that match molecular beams, one of them RPBE), the mean absolute error was 0.41 eV (46% of the mean size) in rev-vdW-DF2, 0.50 (55%) in r²SCAN+rVV10, 0.35 (39%) in optB88-vdW and 0.16 (18%) in RPBE. On average rev-vdW-DF2 put the 7 from the gas 0.56 eV (77%) too low, the 5 splittings on the surface 0.29 eV (31%) too low and the 3 recombinations 0.28 eV (22%) too high. In rev-vdW-DF2, 29 differences between them of over 0.2 eV (0.87 on average) were 58% off, and 86% had the right sign. So rev-vdW-DF2 missed our pass mark (0.2 eV and 25%, with differences under 50% off and 85% right in sign). RPBE met it. Trends between faces are barely tested. No measured case had a halogen, a precursor or a large ligand, or was on Mo or a silicide.", "Against 9 binding energies of H, O and small molecules on Ru, Rh and Ir, derived from measurements, the mean absolute error was 0.33 eV (29% of the mean size) in rev-vdW-DF2, 0.49 (43%) in r²SCAN+rVV10, 0.33 (29%) in optB88-vdW and 0.29 (25%) in RPBE. In rev-vdW-DF2, all of them were too strong. RPBE's error is mostly that of NH₃ and two alkanes, which it binds too weakly or not at all. In rev-vdW-DF2, 7 differences between them of over 0.2 eV (0.61 on average) were 25% off, and 100% had the right sign. So rev-vdW-DF2 missed our pass mark (0.2 eV and 25%, with differences under 50% off and 85% right in sign). Trends between faces are barely tested. No measured case had a halogen, a precursor or a large ligand, or was on Mo or a compound."], "this_network": {"fragments": 12, "steps": {"with a saddle": 10, "with no saddle on their lowest proposed path": 1, "dropped, since a fragment of theirs falls apart by itself": 1, "left out for want of a value": 1}, "layers": 2, "left_out": ["RhF6* + H* → RhF5* + HF*"]}, "how_steps_are_given": "Each functional's list is the reaction energy and the barrier (electronic, in eV), and log10 of the rate constant per second at 200, 300 and 400 °C. All are for the bare face, and count from reactants that lie apart, so crowding changes them. A rate is the constant times each reactant's coverage, and a landing's is for one site at its dose's pressure. The bonds and the prefactor are rev-vdW-DF2's, and the prefactor goes with the electronic barrier at 300 °C. The lists of fastest steps rank only scissions, chosen transfers and desorption, and not additions or most other reverse steps, which may be faster.", "cycle": {"simulation": "rev-vdW-DF2's at 275 °C", "outcome": "self-limited growth", "its last cycle's balance for each Rh atom, to two figures, without traces but with side reactions, which an endless supply of gas can make huge": "14 RhF6(g) + 16 H2(g) → Rh(s) + 0.98 RhF5(g) + 12 RhF4(g) + 32 HF(g)", "doubt": "For its gases to leave at 275 °C, the model's crowding has to weaken their binding: RhF4's by at least 1.9 eV and RhF5's by at least 2.5 eV. On a real face they may stay, or react in another way.", "route": "One closed route along that cycle's net flows, for one unit of Rh. Others run beside it, so its net reaction needn't be the balance.", "net": {"reaction": "RhF6(g) + 3 H2(g) → Rh(s) + 6 HF(g)", "electronic energy, and free energy at 200, 300 and 400 °C with each gas at 1 bar, in eV": {"rev-vdW-DF2": [-7.29, -8.49, -8.82, -9.14], "r²SCAN+rVV10": [-7.3, -8.5, -8.83, -9.15], "optB88-vdW": [-6.94, -8.14, -8.47, -8.79], "RPBE": [-7.35, -8.55, -8.88, -9.2]}, "agreement": "The functionals agree on the sign at 300 °C, where they differ by up to 0.41 eV, or 5% of its mean size.", "by_other_methods": {"about": "Enthalpy at 298 K, partly from measurement. The gases and the solid's free atoms are in each method, in Gaussians, with rev-vdW-DF2's vibrations. The atoms condense by their elements' measured enthalpies of sublimation (CRC Handbook, 2000), and a compound forms from its elements in rev-vdW-DF2. It has no spin–orbit coupling, whose lowering of a heavy atom would put deposition further downhill. No rate or simulation uses it. Against the tabulated enthalpies of 12 reductions of gaseous halides and oxides by H₂, the mean absolute error was 0.46 eV (20% of the mean size) in ωB97M-V, 0.55 (23%) in ωB97M(2) and 0.35 (15%) in CCSD(T). So ωB97M-V missed our pass mark (0.5 eV and 15%). On the 26 reactions by which the slabs' methods were checked, the mean absolute error was 0.72 eV (21% of the mean size) in ωB97M-V, 0.85 (25%) in ωB97M(2) and 0.32 (9.4%) in CCSD(T). On the 3 that burn ligands, the mean absolute error was 1.68 eV (2.7% of the mean size) in ωB97M-V, 1.68 (2.7%) in ωB97M(2) and 0.32 (2.1%) in CCSD(T) (on the 1 that gave a value). No scored case had Rh or Ir.", "enthalpy_at_25_°C_eV": {"CCSD(T)": -10.73, "ωB97M-V": -10.55, "ωB97M(2)": -9.75}}}, "doses": [{"dose": "RhF6", "sum": "RhF6(g) → Rh(s) + 6 F*", "steps": [{"step": "RhF6(g) → RhF6*", "rev-vdW-DF2": [-4.08, 0.0, 3.7, 3.7, 3.7], "r²SCAN+rVV10": [-4.72, 0.0, 3.7, 3.7, 3.7], "optB88-vdW": [-4.31, 0.0, 3.7, 3.7, 3.7], "RPBE": [-3.06, 0.0, 3.7, 3.7, 3.7]}, {"step": "RhF6* → RhF5* + F*", "rev-vdW-DF2": [-1.2, 0.32, 9.7, 10.2, 10.6], "r²SCAN+rVV10": [-1.62, 0.07, 12.3, 12.4, 12.4], "optB88-vdW": [-1.16, 0.3, 9.9, 10.4, 10.8], "RPBE": [-0.67, 0.77, 4.9, 6.2, 7.2], "bonds_at_the_saddle": "Rh–F 2.43 Å", "log10_prefactor": 13.0}, {"step": "RhF5* → RhF4* + F*", "rev-vdW-DF2": [-0.68, 0.43, 9.1, 9.8, 10.4], "r²SCAN+rVV10": [-0.82, 0.48, 8.5, 9.4, 10.0], "optB88-vdW": [-0.74, 0.42, 9.2, 10.0, 10.5], "RPBE": [-0.53, 0.44, 9.0, 9.8, 10.4], "bonds_at_the_saddle": "Rh–F 2.49 Å", "log10_prefactor": 13.7}, {"step": "RhF4* → RhF3* + F*", "rev-vdW-DF2": [0.14, 0.63, 6.8, 7.9, 8.7], "r²SCAN+rVV10": [0.33, 0.85, 4.5, 6.0, 7.1], "optB88-vdW": [0.23, 0.69, 6.1, 7.4, 8.3], "RPBE": [0.0, 0.45, 8.6, 9.5, 10.1], "bonds_at_the_saddle": "Rh–F 2.50 Å", "log10_prefactor": 13.5}, {"step": "RhF3* → RhF2* + F*", "rev-vdW-DF2": [-0.05, 0.5, 7.3, 8.3, 8.9], "r²SCAN+rVV10": [-0.18, 0.47, 7.7, 8.5, 9.1], "optB88-vdW": [-0.08, 0.46, 7.8, 8.6, 9.2], "RPBE": [0.1, 0.57, 6.6, 7.6, 8.4], "bonds_at_the_saddle": "Rh–F 1.99 Å", "log10_prefactor": 12.6}, {"step": "RhF2* → RhF* + F*", "note": "Its lowest proposed path had no saddle. Any further barrier is the height of a pose on that path over the lowest one.", "rev-vdW-DF2": [0.21, 0.4, 9.6, 10.4, 10.9], "r²SCAN+rVV10": [0.34, 0.61, 7.4, 8.5, 9.3], "optB88-vdW": [0.28, 0.46, 9.0, 9.9, 10.4], "RPBE": [0.1, 0.21, 11.7, 12.0, 12.3], "log10_prefactor": 13.9}, {"step": "RhF* → Rh* + F*", "rev-vdW-DF2": [0.64, 0.75, 4.7, 6.1, 7.0], "r²SCAN+rVV10": [0.53, 0.7, 5.2, 6.5, 7.4], "optB88-vdW": [0.6, 0.69, 5.3, 6.6, 7.5], "RPBE": [0.81, 0.83, 3.8, 5.3, 6.4], "bonds_at_the_saddle": "Rh–F 3.62 Å", "log10_prefactor": 12.7}, {"step": "Rh* → Rh(s)", "reaction_energy_eV": {"rev-vdW-DF2": -1.55, "r²SCAN+rVV10": -1.62, "optB88-vdW": -1.47, "RPBE": -1.36}}]}, {"dose": "H2", "sum": "3 H2(g) + 6 F* → 6 HF(g)", "steps": [{"step": "H2(g) → H2*", "times": "3", "rev-vdW-DF2": [-0.47, 0.0, 5.8, 5.7, 5.7], "r²SCAN+rVV10": [-0.65, 0.0, 5.8, 5.7, 5.7], "optB88-vdW": [-0.39, 0.0, 5.8, 5.7, 5.7], "RPBE": [-0.22, 0.0, 5.8, 5.7, 5.7]}, {"step": "H2* → 2 H*", "times": "3", "rev-vdW-DF2": [-0.57, 0.02, 13.0, 13.1, 13.1], "r²SCAN+rVV10": [-0.62, 0.01, 13.0, 13.1, 13.1], "optB88-vdW": [-0.53, 0.04, 13.0, 13.1, 13.1], "RPBE": [-0.53, 0.03, 13.0, 13.1, 13.1], "bonds_at_the_saddle": "H–H 1.17 Å", "log10_prefactor": 13.3}, {"step": "F* + H* → HF*", "times": "6", "rev-vdW-DF2": [0.21, 0.78, 6.0, 7.4, 8.3], "r²SCAN+rVV10": [0.47, 0.97, 3.9, 5.6, 6.9], "optB88-vdW": [0.2, 0.79, 5.9, 7.3, 8.3], "RPBE": [-0.13, 0.68, 7.0, 8.2, 9.0], "bonds_at_the_saddle": "F–H 1.39 Å", "log10_prefactor": 14.2}, {"step": "HF* → HF(g)", "times": "6", "rev-vdW-DF2": [0.19, 0.19, 11.6, 11.8, 12.0], "r²SCAN+rVV10": [0.25, 0.25, 11.0, 11.3, 11.5], "optB88-vdW": [0.21, 0.21, 11.4, 11.6, 11.8], "RPBE": [0.05, 0.05, 13.0, 13.0, 13.0], "log10_prefactor": 13.5}]}]}, "competing_reactions": {"fastest_steps_of_each_reactant_and_ligand": {"RhF6*": [{"step": "RhF6* → RhF5* + F*", "values": "as above"}, {"step": "RhF6* → RhF6(g)", "rev-vdW-DF2": [4.08, 4.08, -26.9, -19.5, -14.4], "r²SCAN+rVV10": [4.72, 4.72, -33.8, -25.2, -19.2], "optB88-vdW": [4.31, 4.31, -29.3, -21.5, -16.0], "RPBE": [3.06, 3.06, -16.1, -10.6, -6.7], "log10_prefactor": 16.3}], "H2*": [{"step": "H2* → 2 H*", "values": "as above"}, {"step": "H2* + F* → HF* + H*", "rev-vdW-DF2": [-0.36, 0.19, 10.2, 10.5, 10.7], "r²SCAN+rVV10": [-0.15, 0.32, 8.8, 9.3, 9.7], "optB88-vdW": [-0.33, 0.19, 10.2, 10.5, 10.7], "RPBE": [-0.66, 0.12, 11.0, 11.1, 11.2], "bonds_at_the_saddle": "H–H 1.00 Å, H–F 1.39 Å", "log10_prefactor": 12.1}, {"step": "H2* → H2(g)", "rev-vdW-DF2": [0.47, 0.47, 9.4, 10.2, 10.7], "r²SCAN+rVV10": [0.65, 0.65, 7.4, 8.6, 9.3], "optB88-vdW": [0.39, 0.39, 10.3, 10.9, 11.3], "RPBE": [0.22, 0.22, 12.0, 12.3, 12.6], "log10_prefactor": 14.3}]}, "the_precursor_alone": {"about": "One dose and purge of the precursor on the clean face at 400 °C, in rev-vdW-DF2's simulation.", "gases_given_off_less_taken_up_per_nm2": {"RhF6(g)": -11, "RhF5(g)": 5.4, "RhF4(g)": 4.5, "F2(g)": 2.7, "F(g)": 0.16}, "left_on_each_nm2": {"F*": 14}, "doubt": "For its gases to leave at 400 °C, the model's crowding has to weaken their binding: RhF5's by at least 2.1 eV, RhF4's by at least 1.4 eV and F2's by at least 3.0 eV. On a real face they may stay, or react in another way.", "one_of_its_routes": "RhF6(g) → RhF5(g) + F*", "steps": [{"step": "RhF6(g) → RhF6*", "values": "as above"}, {"step": "RhF6* → RhF5* + F*", "values": "as above"}, {"step": "RhF5* → RhF5(g)", "rev-vdW-DF2": [4.71, 4.71, -31.2, -22.6, -16.6], "r²SCAN+rVV10": [5.53, 5.53, -40.0, -29.8, -22.8], "optB88-vdW": [4.84, 4.84, -32.6, -23.8, -17.6], "RPBE": [3.22, 3.22, -15.3, -9.5, -5.4], "log10_prefactor": 18.8}]}, "by_thermodynamics": {"about": "Each reactant's most favourable overall reaction by itself or with the film, whatever its rate, among the calculated solids and this network's gases, by rev-vdW-DF2's free energy at 300 °C.", "RhF6": {"reaction": "Rh(s) + RhF6(g) → 2 RhF3(s)", "electronic energy, and free energy at 200, 300 and 400 °C with each gas at 1 bar, in eV": {"rev-vdW-DF2": [-3.86, -2.72, -2.49, -2.27], "r²SCAN+rVV10": [-5.12, -3.97, -3.75, -3.53], "optB88-vdW": [-4.48, -3.33, -3.11, -2.88], "RPBE": [-2.43, -1.28, -1.06, -0.84]}, "agreement": "The functionals agree on the sign at 300 °C, where they differ by up to 2.69 eV, or 103% of its mean size."}, "H2": "none"}, "decomposition_in_the_gas": {"method": "Single points in Gaussian bases in our DFT code, on PBE0-D3(BJ) structures, for the single steps that a search with the learned potential OrbMol-v2 found likeliest. Saddles have transition-state theory's rates, and bonds that break without one a ceiling, from rejoining at every collision. The rates are for 10 Pa of the vapour in 100 Pa of N2, and are forward ones alone, so less is lost where the products rejoin. Surfaces, chains and routes of several steps aren't counted, and can be far faster. Against 5 measured rates of silanes' and aluminium alkyls' eliminations at high pressure, the rates were off by a mean factor of 18.1 in ωB97M-V, 19.8 in PBE0-D3(BJ) and 86.0 in r²SCAN-D4. As free-energy barriers, in ωB97M-V, 8 differences between them of over 0.2 eV (0.68 on average) were 29% off, and 100% had the right sign. So ωB97M-V missed our pass mark (tenfold, with differences under 50% off and 85% right in sign). No transition metal's rate was checked, nor the slowing at low pressure. These rates aren't in the simulation.", "RhF6": {"fastest_at_400_°C": "RhF6 → RhF5 + F", "doubts": ["The total lacks RhF6 → RhF4 + F2, which has no rate but may be faster."], "log10 of a ceiling on the calculated channels' forward rate per second at 200, 300 and 400 °C": {"ωB97M-V": [-1.2, 1.2, 2.8], "PBE0-D3(BJ)": [-3.8, -0.8, 1.2], "r²SCAN-D4": [-11.2, -6.3, -3.1], "ωB97M(2)": [-4.0, -0.9, 1.1], "CCSD(T)": [-1.9, 0.7, 2.3]}}, "H2": {"fastest_at_400_°C": "H2 → 2 H", "log10 of a ceiling on the calculated channels' forward rate per second at 200, 300 and 400 °C": {"ωB97M-V": [-39.8, -31.6, -25.8], "PBE0-D3(BJ)": [-38.0, -30.1, -24.5], "r²SCAN-D4": [-39.4, -31.3, -25.6], "ωB97M(2)": [-39.8, -31.6, -25.8], "CCSD(T)": [-40.2, -31.9, -26.1]}}}}, "simulated_growth": {"about": "Simulated every 25 °C. Growth is the metal's atoms a nm² in the last cycle, and counts from 0.15. It's unlimited, as in chemical vapour deposition, if it's over 30 or if a dose of the precursor by itself still deposits over a quarter as much after 200 to 1,900 s of it, on the shared steps, which lack any traps or routes that this cycle's add. That deposit may then still be changing, by tenfold or more. What one reactant deposits otherwise is named at about that share, and etching is a net loss of the metal. Such rates assume an endless supply of gas. Self-limited growth needn't be saturated, since the cycle may clear the residues that stop a reactant by itself. A window is where growth is self-limited, the metal's share of the deposit is within 9 at.% of the film's, the precursor doesn't go on depositing with its residues, and no foreign solid is named. One is named only if it's favoured at the end of every dose (in unlimited growth, of the precursor's), among the elements and the incomplete set of compounds, nearly all binary, that were calculated. The face also has to hold over one atom a nm² of each of its foreign elements, even if only in whole ligands, so a solid may be favoured within a window too. Of several, the one that gains most for each of its atoms is named, though another may be more stable. Where the cycles swing, and no solid passes that test in all of them, one that passes it in over half of them is named. All four functionals put every checked deposition from a halide, a carbonyl or RuO4 too far uphill, by about half of its enthalpy's mean size, so a lack of growth, or etching, may be false even where they agree.", "doubt": "RhF4 or RhF5 leaves as fast as its vapour pressure in the model allows at 75 to 125 °C in rev-vdW-DF2; 150 to 225 °C in r²SCAN+rVV10; 125 to 200 °C in optB88-vdW. That rate is an upper bound, and the pressure can be several powers of ten off, so any etching, onset or end of growth there is unsure. Up to 400 °C the film is etched as RhF5 in only some functionals (400 °C in RPBE), so that may be their error. Up to 400 °C the film is etched as RhF4 in only some functionals (350 to 375 °C in RPBE), so that may be their error. Near or below the simulated amounts of F*, DFT's layers rebuild the face or react, so their saturation is unsure, and a real face may go on reacting.", "rev-vdW-DF2": {"outcomes": {"50 to 125 °C": "self-limited growth", "150 to 200 °C": "no growth of Rh", "225 to 550 °C": "self-limited growth", "575 to 625 °C": "no growth of Rh", "650 °C": "etching"}, "°C": [100, 150, 200, 250, 300, 350, 400], "Rh in a cycle": [4.2, 0, 0.061, 0.31, 0.58, 0.71, 0.83], "Rh from the precursor alone": [0, 0, 0, 0, 0, 0, 0]}, "r²SCAN+rVV10": {"outcomes": {"50 °C": "no growth of Rh", "75 to 200 °C": "self-limited growth", "225 to 250 °C": "no growth of Rh", "275 to 650 °C": "self-limited growth"}, "°C": [100, 150, 200, 250, 300, 350, 400], "Rh in a cycle": [3.5, 3.5, 0.096, 0.39, 0.58, 0.65], "Rh from the precursor alone": [0, 0, 0, 0, 0, 0, 0], "at_50_°C_where_the_cycles_give_no_growth": {"left_on_each_nm2": {"H*": 16, "RhF4*": 3.2, "RhF3*": 0.43}}}, "optB88-vdW": {"outcomes": {"50 to 175 °C": "self-limited growth", "200 °C": "no growth of Rh", "225 to 575 °C": "self-limited growth", "600 °C": "no growth of Rh", "625 to 650 °C": "etching"}, "°C": [100, 150, 200, 250, 300, 350, 400], "Rh in a cycle": [3.6, 3.6, 0.06, 0.32, 0.56, 0.68, 0.78], "Rh from the precursor alone": [0, 0, 0, 0, 0, 0, 0]}, "RPBE": {"outcomes": {"50 to 250 °C": "no growth of Rh", "275 to 325 °C": "self-limited growth", "350 to 650 °C": "etching"}, "°C": [100, 150, 200, 250, 300, 350, 400], "Rh in a cycle": [0, 0, 0.019, 0.12, 0.4, -0.98, -1.2], "Rh from the precursor alone": [0, 0, 0, 0, 0, -1.6, -1.9], "at_250_°C_where_the_cycles_give_no_growth": {"left_on_each_nm2": {}, "most_limiting_step": "RhF* → Rh* + F*, in the dose and purge of RhF6. Its barrier on the bare face is 0.83 eV. Made ten times faster both ways, it raises the growth a few cycles later from 0.12 to 0.43, the most of 8 tried that pile up no residue. Over the last 20 of 200 more cycles the mean growth is 0.43 with that haste, and 0.12 without. It makes a bare adatom, which real growth may not need."}}, "rev-vdW-DF2, if every adsorbate crowds every other": {"50 °C": "no growth of Rh, with solid RhF3 favoured", "75 °C": "self-limited growth, with solid RhF3 favoured", "100 to 125 °C": "self-limited growth", "150 to 200 °C": "no growth of Rh", "225 to 550 °C": "self-limited growth", "575 to 625 °C": "no growth of Rh", "650 °C": "etching"}, "rev-vdW-DF2, if a metal atom can join or leave the film with one halogen, as at a kink": {"50 to 350 °C": "self-limited growth", "375 to 650 °C": "etching"}}, "one_simulated_cycle": {"about": "Cycle 3 of rev-vdW-DF2's simulation at 275 °C, on each nm². Only the largest amounts are given.", "doses": [{"dose": "RhF6", "gases_given_off_less_taken_up": {"RhF6(g)": -6.6, "RhF4(g)": 5.7, "RhF5(g)": 0.45}, "left_after_its_purge": {"F*": 15}}, {"dose": "H2", "gases_given_off_less_taken_up": {"HF(g)": 15, "H2(g)": -7.3}, "left_after_its_purge": {}}]}, "simulated_window_up_to_400_°C": {"rev-vdW-DF2": "50 to 125 and 225 to 400 °C", "r²SCAN+rVV10": "75 to 200 and 275 to 400 °C", "optB88-vdW": "50 to 175 and 225 to 400 °C", "RPBE": "275 to 325 °C", "agreement": "All have one, and share 275 to 325 °C.", "rev-vdW-DF2, if every adsorbate crowds every other": "100 to 125 and 225 to 400 °C", "rev-vdW-DF2, if the steps whose tops weren't found have no barrier": "50 to 125 and 225 to 400 °C", "rev-vdW-DF2, if a metal atom can join or leave the film with one halogen, as at a kink": "50 to 350 °C", "caveat": "Within rev-vdW-DF2's window, a long dose of the precursor by itself favours solid RhF3. It might go on decomposing on that solid, which the model can't show, so a real window may end far lower.", "solids_within_a_cycle": "At 275 °C rev-vdW-DF2 favours solid RhF3 after RhF6, by 0.70 eV an atom. The model keeps such atoms on top, for another dose to remove, so a real film may be less pure, or that solid."}}